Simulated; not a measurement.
{"formula": "Ga7AlAs8", "space_group": "F-43m", "property": "phonon spectrum", "method": {"name": "harmonic phonons by finite displacements in r²SCAN", "program": "The DFT code for the forces and phonopy 4.13 for the interpolation, with our own scripts for the force constants and sums", "known_error": "In our tests of r²SCAN on insulators without moments, the highest optical frequency at Γ, without any longitudinal shift, was typically 1.3% from the measured one (91 crystals) and the entropy at 298 K 1.2% (62), with nine in ten within about 6 and 4%, but one soft polar mode was 30% too low."}, "notes": ["The force constants are from frozen waves at 3 distinct wavevectors, on a superlattice that is at least 16 Å across.", "The LO–TO splitting is from Born charges and ε∞ found by perturbation theory with r²SCAN.", "The optical frequencies at Γ are without the shift of the longitudinal modes.", "The sums over the modes are given whether or not the crystal survives to each temperature, and leave out anharmonicity and thermal expansion.", "An instability between the calculated wavevectors could be missed, as could a weak one to a uniform strain.", "The Debye temperature is that of a Debye spectrum with the same mean frequency, and can lie far from the usual one, which rests on the sound waves.", "The dispersion's lines are in the reciprocal axes of the conventional cell, and run from Γ up to the wave that doubles the primitive cell. A point with * is interpolated, which is least sure for the lowest branches, and can make a real mode imaginary. At ζ = 0 the longitudinal modes have their shift for that direction."], "values": {"has_imaginary_modes": false, "highest_frequency_cm-1": 370, "optical_frequencies_at_gamma_cm-1": [63, 63, 63, 64, 64, 67, 67, 67, 82, 82, 82, 90, 90, 90, 210, 211, 211, 211, 220, 220, 223, 234, 234, 234, 235, 242, 242, 242, 247, 247, 247, 251, 251, 251, 255, 255, 256, 256, 256, 262, 262, 262, 361, 361, 361], "highest_longitudinal_frequency_at_gamma_cm-1": 366, "frequencies_at_zone_boundary_cm-1": {"L": [53, 53, 55, 55, 78, 80, 80, 80, 87, 87, 106, 106, 106, 108, 108, 119, 129, 140, 178, 178, 180, 185, 185, 187, 232, 232, 232, 235, 239, 239, 248, 249, 249, 249, 253, 253, 258, 258, 261, 261, 262, 262, 262, 268, 273, 353, 353, 365], "X": [72, 72, 73, 73, 75, 77, 81, 81, 101, 104, 106, 107, 107, 118, 119, 119, 132, 141, 161, 164, 164, 166, 196, 199, 209, 209, 234, 235, 238, 238, 249, 249, 250, 250, 250, 251, 251, 251, 261, 262, 266, 266, 266, 272, 277, 346, 346, 370]}, "dispersion_cm-1": {"(ζ, 0, 0)": {"ζ = 0": [0, 0, 0, 63, 63, 63, 64, 64, 67, 67, 67, 82, 82, 82, 90, 90, 90, 210, 211, 211, 211, 220, 220, 223, 234, 234, 234, 235, 242, 242, 242, 247, 247, 247, 251, 251, 252, 255, 255, 256, 256, 256, 262, 262, 280, 361, 361, 366], "ζ = 1/2*": [43, 43, 69, 70, 71, 72, 72, 81, 81, 83, 86, 87, 87, 91, 102, 102, 102, 185, 186, 188, 188, 194, 207, 211, 225, 225, 237, 238, 241, 241, 247, 247, 251, 251, 252, 253, 256, 256, 258, 258, 260, 261, 261, 261, 280, 354, 354, 368], "ζ = 1": [72, 72, 73, 73, 75, 77, 81, 81, 101, 104, 106, 107, 107, 118, 119, 119, 132, 141, 161, 164, 164, 166, 196, 199, 209, 209, 234, 235, 238, 238, 249, 249, 250, 250, 250, 251, 251, 251, 261, 262, 266, 266, 266, 272, 277, 346, 346, 370]}, "(ζ, ζ, 0)": {"ζ = 0": [0, 0, 0, 63, 63, 63, 64, 64, 67, 67, 67, 82, 82, 82, 90, 90, 90, 210, 211, 211, 211, 220, 220, 223, 234, 234, 234, 235, 242, 242, 242, 247, 247, 247, 251, 251, 252, 255, 255, 256, 256, 256, 262, 262, 280, 361, 361, 366], "ζ = 1/2*": [45, 66, 67, 70, 81, 82, 83, 86, 87, 91, 94, 96, 100, 103, 103, 106, 118, 161, 164, 179, 183, 190, 191, 202, 218, 224, 227, 237, 241, 248, 250, 251, 251, 252, 252, 253, 257, 258, 259, 260, 262, 262, 262, 262, 274, 353, 354, 364], "ζ = 1": [72, 72, 73, 73, 75, 77, 81, 81, 101, 104, 106, 107, 107, 118, 119, 119, 132, 141, 161, 164, 164, 166, 196, 199, 209, 209, 234, 235, 238, 238, 249, 249, 250, 250, 250, 251, 251, 251, 261, 262, 266, 266, 266, 272, 277, 346, 346, 370]}, "(ζ, ζ, ζ)": {"ζ = 0": [0, 0, 0, 63, 63, 63, 64, 64, 67, 67, 67, 82, 82, 82, 90, 90, 90, 210, 211, 211, 211, 220, 220, 223, 234, 234, 234, 235, 242, 242, 242, 247, 247, 247, 251, 251, 252, 255, 255, 256, 256, 256, 262, 262, 280, 361, 361, 366], "ζ = 1/4*": [31, 31, 64, 64, 69, 70, 72, 72, 83, 83, 83, 87, 88, 88, 96, 96, 104, 182, 196, 196, 196, 202, 202, 208, 234, 234, 234, 237, 241, 241, 247, 250, 250, 253, 254, 254, 254, 255, 255, 258, 259, 259, 260, 260, 278, 357, 357, 365], "ζ = 1/2": [53, 53, 55, 55, 78, 80, 80, 80, 87, 87, 106, 106, 106, 108, 108, 119, 129, 140, 178, 178, 180, 185, 185, 187, 232, 232, 232, 235, 239, 239, 248, 249, 249, 249, 253, 253, 258, 258, 261, 261, 262, 262, 262, 268, 273, 353, 353, 365]}}, "density_of_states": {"bin_width_cm-1": 20, "percent_of_modes": [0, 1, 2, 9, 14, 8, 1, 2, 4, 7, 3, 7, 23, 12, 0, 0, 0, 4, 2]}, "mean_frequency_cm-1": 189, "mean_frequency_by_element_cm-1": {"Ga": 176, "Al": 308, "As": 186}, "debye_temperature_of_the_mean_frequency_K": 363, "widest_gap_cm-1": 66, "branch_groups": [{"branches": 45, "range_cm-1": [0, 280], "kinetic_energy_percent": {"As": 52, "Ga": 47}}, {"branches": 3, "range_cm-1": [346, 370], "kinetic_energy_percent": {"Al": 79, "As": 21}}], "zero_point_energy_meV_per_atom": 35.2, "vibrational_free_energy_meV_per_atom": {"50 K": 35, "100 K": 31, "200 K": 14, "298 K": -14, "600 K": -141, "1000 K": -369}, "vibrational_entropy_J_per_K_mol_atoms": {"50 K": 3.2, "100 K": 10.2, "200 K": 22.7, "298 K": 31.5, "600 K": 48.2, "1000 K": 60.8}, "isochoric_heat_capacity_J_per_K_mol_atoms": {"50 K": 6.4, "100 K": 14.2, "200 K": 21.0, "298 K": 23.0, "600 K": 24.4, "1000 K": 24.8}, "isochoric_specific_heat_at_298_K_J_per_g_K": 0.33, "mean_on_site_force_constant_N_per_m": {"Ga": 152, "Al": 165, "As": 180}, "rms_displacement_along_one_axis_at_298_K_Å": {"Ga": 0.092, "Al": 0.09, "As": 0.085}, "rms_displacement_along_one_axis_at_0_K_Å": {"Ga": 0.043, "Al": 0.051, "As": 0.04}}, "structure": {"cell": {"a": 11.337}, "sites": [["Ga", "4a", 0, 0, 0], ["Ga", "24g", 0.0002, 0.25, 0.25], ["Al", "4b", 0.5, 0.5, 0.5], ["As", "16e", 0.3751, 0.3751, 0.3751], ["As", "16e", 0.875, 0.875, 0.875]], "relaxed_in": "r²SCAN", "starting_structure": "an ordered model of a disordered alloy, made by putting other elements into a structure from the Materials Project or the Crystallography Open Database and relaxing it with the learned potential PET-OMat"}, "ground_state": {"method": "r²SCAN", "program": "dft", "energy_above_hull_meV_per_atom": 1, "magnetic_order": "none"}, "notes_on_the_results": {"notes": ["The zone's boundary is listed only where a wave doubles the cell. The softest mode there has 50% of its kinetic energy on Ga and 50% on As, and moves the atoms mostly across the wavevector.", "The remaining notes are on the crystal's structure and ground state.", "At its size, the gap in r²SCAN is typically 20 to 40% too narrow, by our tests, and can be under half the real one."]}, "run_times": {"this_property": ["r²SCAN single point (16 atoms, 4×4×4 k-mesh): 22 s on 4 vCPUs (AMD EPYC).", "r²SCAN single point, 26 runs: from 14 s (16 atoms, 4×4×4 k-mesh) to 44 s (32 atoms, 32 k-points) on 16 vCPUs, summing to 12 min.", "r²SCAN DFPT permittivity and Born charges with their ground state (16 atoms, 4×4×4 k-mesh, 7×7×7 k-mesh for the density and further k-points of its own for the field's response): 45 s on 16 vCPUs (AMD EPYC).", "phonopy, phonon spectrum and thermal properties from given force constants (16 atoms): 2 s on 4 vCPUs (AMD EPYC).", "phonopy, phonon density of states from given force constants (16 atoms): 2 s on 4 vCPUs (AMD EPYC).", "phonopy, phonon dispersion from given force constants (16 atoms): 2 s on 4 vCPUs (AMD EPYC).", "Together these used 3.5 vCPU-hours."]}}